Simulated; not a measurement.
{"property": "capture of carriers at a defect's level", "host": "wurtzite GaN", "formula": "GaN", "space_group": "P6_3mc", "defect": "O on a site of N next to Sn on a site of Ga", "symbol": "O_N–Sn_Ga", "level": "(+1/0)", "series": ["Capture at the levels of O_N–Sn_Ga in wurtzite GaN", "Capture at the (+1/0) level of O_N in wurtzite GaN, alone and with a neighbouring defect", "Capture at the (+1/0) level of Sn_Ga in wurtzite GaN, alone and with a neighbouring defect"], "method": "Every value is calculated by DFT, and not measured, in our plane-wave PAW DFT code. Each is under its method's name: the screened hybrid HSE06; DD-r²SCAN, which is r²SCAN with a share of 1/ε∞ = 0.184 of unscreened exact exchange; the middle-range hybrid HISS; or plain r²SCAN, whose gap is too narrow. The cell has 156 sites, on r²SCAN's lattice, with one mean-value k-point and smooth cutoffs centred on 510 eV (HSE06 and HISS) and 540 eV (DD-r²SCAN and r²SCAN). Each charge's start came from a search of many sites, shapes and spins in r²SCAN and HSE06, on an earlier build. HSE06 relaxed those starts. To find two states that a downhill path joins, one charge's structure is then given the other charge and relaxed. Each method relaxed both states at those spins, and followed each along the line through the minima, with closed shells kept unpolarised. Lower electronic states were searched for at both minima's structures, and not at the other points. The points take a looser SCF tolerance than the default, which moved a test's energy by under 0.2 meV. Where the carrier leaves its orbital on the defect, the difference of the two curves is extended as a straight line. Levels have Kumagai and Oba's correction (Phys. Rev. B 89, 195205), and count from that method's own band edges. The ions beyond the cell are added, as a second vibration that a point charge displaces, to the relaxation energies, Huang–Rhys factors, light, barriers and cross-sections. Cross-sections follow Alkauskas, Yan and Van de Walle (Phys. Rev. B 90, 075202), on each method's anharmonic curves. All take HSE06's electron–phonon coupling with the bands within 26 meV of the edge, uncorrected for the cell's charge, and a point charge's Sommerfeld factor at HSE06's harmonic mean mass. That analysis is by our own code. There is no spin–orbit coupling, dispersion term, vibrational entropy or narrowing of the gap by vibrations.", "lab_check": {"result": "This kind missed most of the marks that were set before it was compared with measurements. Only its levels passed. The figures are HSE06's, mostly for Si, Ge and GaN, and no gate oxide or silicon nitride was checked.", "levels": "Passed in HSE06 and DD-r²SCAN, and missed in the other two. 55 of 57 were found, and missed by 0.13 eV on average (10% of the gap), and by up to 0.67. DD-r²SCAN's missed by 0.13, HISS's by 0.18 and r²SCAN's by 0.28. Differences within a host missed by 0.14 eV, which is 90% of their mean size, though those over 0.2 eV had the right sign in 93% of pairs. The only three in oxides (Ga₂O₃ and ZnO) were all about 0.4 eV too shallow (34 to 71% of their depth). HSE06's gaps of GaN and AlN are 8% too narrow, and the other hybrids' 5 to 16% too wide. Oxides' gaps may be further off.", "relaxation_energies": "Missed. 20 were too large by 0.17 eV on average (53% of the measured mean), as an offset and not a factor, and the other hybrids' were larger still. In GaN about 0.07 eV of that comes from how the measured ones are defined. Changes within a host were good to 28%, and those over 0.1 eV had the right sign in 96% of pairs. Ten phonon energies were 37% too low, largely as they leave out the ions beyond the cell.", "light": "Missed. All 16 energies were too low, by 0.45 eV on average (17%; DD-r²SCAN's missed by 12% and HISS's by 11%) and by up to 1.3 in ZnO, though changes over 0.2 eV within a host all had the right sign. Ten widths in GaN were within 11% on average, but their order was unreliable.", "cross_sections": "Missed badly. 30 of 44 got a value. The 16 that release under three times their relaxation energy were off by a median factor of 10, and by up to 10⁵. The other 14 were off by a median factor of about 6,000, and by up to 10¹⁰ or more, nearly all too low, as were all 7 at attractive centres.", "barriers": "Missed. The cross-sections' own had a value for only 11, which missed by 0.02 eV on average, or as much as their size. Of the 16 classical barriers on the curves, 8 were under 0.1 eV, and the rest were 0.12 to 2.3 eV. So a high barrier or a small cross-section here doesn't show that the real capture is slow."}, "known_error": "A random sample, of 69 levels of 25 defects, was repeated in HSE06 in a cell about twice as large, at one k-point. In gaps over 2 eV the levels moved by 0.3% of the gap on average, the relaxation energies by 1.5% of their mean and the barriers by 5% of theirs. In narrower gaps those were 1.3%, 7% and 27%, the last mostly in a few cases. Cross-sections typically moved under twofold, but at worst by over 10⁵ (in Ge). By the later, fuller set of those repeats, about one in nine distances between the minima, and one in seven Huang–Rhys factors, moved by 10% or more. Searching 26 crossings in all coordinates changed their barriers by about 20% of their mean, and lowered 5 by over 0.1 eV. In a small cell, VASP's HSE06 repeated 172 sums of the two relaxation energies to 0.3% of their mean in the wider gaps, and to 0.5% in the narrower. In one more it ended in another electronic state, and was 55% higher. A barrier that rests on an extended curve is rough. Searching 61 defects again, with three times the random moves, found a lower state at 7 of their 183 stable charges (4%).", "definitions": "Q is the mass-weighted distance along the straight line from the higher charge's minimum (x = 0) to the lower's (x = 1). A charge's relaxation energy is its energy at the other's structure above its own minimum. Its phonon energy is from the cell's curvature along Q about that minimum, and its Huang–Rhys factor counts the phonons in its relaxation. A barrier on the curves is the least classical energy at which the two states meet, with the carrier at its band's edge. Tunnelling or a crossing off the line can make a real activation energy far lower, and a repulsive centre's field adds to it. Marcus's is (released − λ)²/4λ, for the mean relaxation energy λ, where the two are within twofold. A capture is inverted if it releases more than the final charge's relaxation energy. Light's energies are vertical ones, between the level and that band's edge. They're given where they lie in the gap and both charges keep the carrier on the defect, and don't show that it glows. A width is at half height, for a Gaussian. It takes one vibration along the line for all those in the cell, and so is narrower than they would give wherever soft and stiff ones both take part. A cross-section is for direct capture by many phonons alone, into one final structure, and is the coefficient over √(3kT/m), with the density-of-states mass. It leaves out capture through excited or hydrogen-like states, other vibrations, Auger capture and light, so a real one can be far larger. The carrier is taken to be in its band, though many oxides trap holes by themselves. A host's atom between the sites, with an empty site beside it, has sometimes just swung aside by about 1 Å, with its bonds whole. A small v is a vacancy.", "notes_with_values_in_HSE06_unless_they_name_another_method": ["Some of these results are doubtful; see the notes after them."], "band_gap_eV": {"HSE06": 3.21, "DD-r²SCAN": 3.69, "HISS": 4.06, "r²SCAN": 2.36}, "level_above_valence_band_eV": {"HSE06": 2.37, "DD-r²SCAN": 2.62, "HISS": 2.78, "r²SCAN": 1.84}, "distance_between_the_minima_u½Å": {"HSE06": 2.53, "DD-r²SCAN": 2.44, "HISS": 2.4, "r²SCAN": 2.55}, "longest_move_of_an_atom_Å": {"HSE06": 0.47, "DD-r²SCAN": 0.46, "HISS": 0.45, "r²SCAN": 0.48}, "part_of_each_relaxation_energy_from_ions_beyond_the_cell_eV": 0.14, "states": [{"charge": 1, "net_spin_μB": 1, "structure_in_HSE06": "One O lies 0.42 Å from a 4-fold site of N, with 3 Ga at 1.96 Å and 1 Sn at 2.33 Å. One Sn lies on a 4-fold site of Ga, with 3 N at 2.08 to 2.09 Å and 1 O at 2.33 Å. Those two atoms are 2.33 Å apart.", "relaxation_energy_eV": {"HSE06": 0.98, "DD-r²SCAN": 0.98, "HISS": 1.04, "r²SCAN": 0.92}, "phonon_energy_meV": {"HSE06": 33, "DD-r²SCAN": 35, "HISS": 37, "r²SCAN": 31}, "Huang_Rhys_factor": {"HSE06": 27.0, "DD-r²SCAN": 26.0, "HISS": 26.0, "r²SCAN": 27.0}}, {"charge": 0, "net_spin_μB": 0, "structure_in_HSE06": "One O lies 0.90 Å from a 4-fold site of N, with 3 Ga at 1.88 to 1.91 Å. One Sn lies on a 4-fold site of Ga, with 3 N at 2.13 to 2.14 Å and 1 O at 2.71 Å. Those two atoms are 2.71 Å apart.", "relaxation_energy_eV": {"HSE06": 0.86, "DD-r²SCAN": 0.89, "HISS": 1.01, "r²SCAN": 0.73}, "phonon_energy_meV": {"HSE06": 34, "DD-r²SCAN": 35, "HISS": 37, "r²SCAN": 32}, "Huang_Rhys_factor": {"HSE06": 23.0, "DD-r²SCAN": 23.0, "HISS": 25.0, "r²SCAN": 20.0}}], "electron_capture": {"reaction": "O_N–Sn_Ga(+1) + e⁻ → O_N–Sn_Ga(0)", "centre": "attractive", "energy_released_eV": {"HSE06": 0.84, "DD-r²SCAN": 1.07, "HISS": 1.27, "r²SCAN": 0.53}, "barrier_rests_on_an_extended_curve_in": "DD-r²SCAN and HISS", "barrier_on_the_curves_eV": {"HSE06": 0.0, "DD-r²SCAN": 0.01, "HISS": 0.02, "r²SCAN": 0.02}, "Marcus's_barrier_eV": {"HSE06": 0.0, "DD-r²SCAN": 0.01, "HISS": 0.01, "r²SCAN": 0.03}, "emitted_light_eV": {"DD-r²SCAN": 0.18, "HISS": 0.26}, "absorbed_light_that_frees_the_carrier_eV": {"HSE06": 1.83, "DD-r²SCAN": 2.05, "HISS": 2.31, "r²SCAN": 1.45}, "doubts_on_the_cross_section": "A value over 2.1e-13 cm² passes what s-wave scattering allows at 300 K, so it only shows that the capture is very fast.", "direct_multiphonon_cross_section_at_300_K_cm²": {"HSE06": 1.9e-12, "DD-r²SCAN": 1.3e-12, "HISS": 9.3e-13, "r²SCAN": 9.3e-13}, "its_range_among_the_hybrids_in_decades": 0.3, "in_HSE06": {"coupling_eV_per_u½Å": 0.18, "coupling_taken_at": "O_N–Sn_Ga(0)", "Sommerfeld_factor_at_300_K": 7.4, "coefficient_at_300_K_cm³_per_s": 5.1e-05, "cross_section_cm²": {"150 K": 4.4e-12, "450 K": 1.1e-12}, "its_activation_energy_near_300_K_eV": -0.03}}, "hole_capture": {"reaction": "O_N–Sn_Ga(0) + h⁺ → O_N–Sn_Ga(+1)", "centre": "neutral", "energy_released_eV": {"HSE06": 2.37, "DD-r²SCAN": 2.62, "HISS": 2.78, "r²SCAN": 1.84}, "Marcus's_barrier_eV": {"HSE06": 0.57, "DD-r²SCAN": 0.75, "HISS": 0.75, "r²SCAN": 0.31}, "emitted_light_eV": {"HSE06": 1.39, "DD-r²SCAN": 1.64, "HISS": 1.74, "r²SCAN": 0.92}, "its_width_at_0_K_eV": {"HSE06": 0.46, "DD-r²SCAN": 0.47, "HISS": 0.48, "r²SCAN": 0.44}, "absorbed_light_that_frees_the_carrier_eV": {"DD-r²SCAN": 3.51, "HISS": 3.8}, "direct_multiphonon_cross_section_at_300_K_cm²": {"HSE06": 2e-21, "DD-r²SCAN": 2.6e-23, "HISS": 6.8e-24, "r²SCAN": 1.4e-18}, "its_range_among_the_hybrids_in_decades": 2.5, "in_HSE06": {"coupling_eV_per_u½Å": 0.026, "coupling_taken_at": "O_N–Sn_Ga(0)", "Sommerfeld_factor_at_300_K": 1.0, "coefficient_at_300_K_cm³_per_s": 2e-14, "cross_section_cm²": {"150 K": 2.5e-22, "450 K": 1.6e-20}, "its_activation_energy_near_300_K_eV": 0.12}}, "agreement_between_methods": {"the_level_lies": {"in the gap's upper half": "HSE06, DD-r²SCAN, HISS and r²SCAN"}, "the_lower_barrier_on_the_curves_is": {"the electron's": "HSE06, DD-r²SCAN, HISS and r²SCAN"}, "the_electron's_capture_is": {"not inverted": "HSE06 and r²SCAN", "inverted": "DD-r²SCAN and HISS"}, "the_hole's_capture_is": {"inverted": "HSE06, DD-r²SCAN, HISS and r²SCAN"}, "range_of_λ_among_the_hybrids_as_percent_of_its_mean": 11}, "atoms_in_HSE06": {"orbital_that_takes_the_carrier": "By Löwdin's projections at x = 0.5 and one k-point, which can make like atoms differ, it has 36% on Sn1 (mostly s), 15% on O1 (mostly p), 9% on N3 (mostly p), 7% on N2 (mostly p) and 6% on N1 (mostly p), and 4% on the half of the atoms that is furthest from the defect.", "bonds_and_near_distances_that_change_most_Å_from_+1_to_0": ["O1–Sn1 2.326 → 2.706", "Ga1–O1 1.960 → 1.884", "Ga3–O1 1.962 → 1.905", "N1–Sn1 2.078 → 2.135", "Ga2–O1 1.962 → 1.906", "N2–Sn1 2.078 → 2.134"], "columns": "atom | place at x = 0, in Å from the defect's middle | move to x = 1, in Å | moments at x = 0 and 1, in μB | Bader charges likewise", "nearest_atoms": ["O1 | 0.94 -0.55 -0.41 | 0.38 -0.22 -0.19 | 0.16 0.00 | -1.36 -1.38", "Sn1 | -0.94 0.55 0.41 | 0.09 -0.05 0.00 | 0.31 0.00 | 1.68 1.22", "Ga1 | 0.66 -0.38 -2.34 | 0.02 -0.01 0.01 | 0.01 0.00 | 1.73 1.73", "Ga2 | 0.65 -2.31 0.41 | 0.02 0.04 -0.03 | 0.02 0.00 | 1.72 1.71", "Ga3 | 2.32 0.58 0.41 | -0.02 -0.04 -0.03 | 0.02 0.00 | 1.72 1.71", "N1 | -2.67 -0.38 -0.27 | -0.02 0.02 0.01 | 0.08 0.00 | -1.66 -1.68", "N2 | -1.00 2.51 -0.27 | -0.03 0.01 0.01 | 0.08 0.00 | -1.66 -1.68", "N3 | -1.02 0.58 2.50 | -0.04 0.02 0.03 | 0.10 0.00 | -1.66 -1.69", "N4 | 3.85 -0.36 -0.24 | 0.06 0.01 0.02 | 0.00 0.00 | -1.68 -1.68"]}, "curves_in_HSE06": {"columns": "x | Q in u½Å | the cell's energy in eV above its own minimum, of O_N–Sn_Ga(+1) | of O_N–Sn_Ga(0). Brackets mark a point that the curve leaves out, as one charge's electrons are changing their state there or before it, and a dash one that wasn't obtained.", "points": ["-1.63 | -4.13 | 2.656 | –", "-1.47 | -3.71 | 1.866 | –", "-0.88 | -2.23 | 0.541 | (1.665)", "-0.40 | -1.01 | 0.130 | (1.159)", "0.00 | 0.00 | 0.000 | 0.716", "0.25 | 0.63 | 0.055 | 0.437", "0.50 | 1.27 | 0.217 | 0.205", "0.75 | 1.90 | 0.481 | 0.053", "1.00 | 2.53 | 0.840 | 0.000", "1.41 | 3.56 | 1.616 | 0.153", "1.80 | 4.56 | 2.594 | 0.615", "2.19 | 5.55 | 3.780 | 1.412", "2.60 | 6.57 | (5.110) | 2.600"]}, "host_crystal": {"primitive_cell_Å": ["3.1839 0.0000 0.0000", "-1.5920 2.7574 0.0000", "0.0000 0.0000 5.1846"], "supercell_matrix": [[3, -1, 1], [-2, -3, 2], [1, -2, -2]], "nearest_image_Å": 12.6, "means_over_directions_in_r²SCAN": {"optical_permittivity": 5.43, "static_permittivity": 9.95, "mean_longitudinal_optical_phonon_meV": 91}, "masses_of_one_band_and_valley_in_HSE06": {"electron": {"density_of_states": 0.2, "harmonic_mean": 0.2}, "hole": {"density_of_states": 1.4, "harmonic_mean": 0.51}}}, "notes_on_the_results": {"notes_with_values_in_HSE06_unless_they_name_another_method": ["O_N–Sn_Ga(+1) is never the lowest charge (a negative U), by at least 0.09 eV: +2 and 0 are equal at 2.46 eV from the valence band's edge.", "In the search for starts this pair at +1 lay above its separated parts at every Fermi level, so there it isn't bound, and would last only while they can't move."]}, "run_times": ["HSE06 relaxation and search for lower electronic states in our DFT code, 3 runs (156 atoms): 22 to 30 s each on one H100.", "HSE06 in our DFT code: both charges' relaxations, the points of both curves, and the searches for lower electronic states (156 atoms): 209 s on one H100.", "HSE06 relaxation of the perfect supercell, and band edges in the primitive cell, in our DFT code (156 atoms): 16 s on one H200.", "HSE06 electron–phonon couplings with the band edges in our DFT code (156 atoms): 125 s on one H100.", "DD-r²SCAN in our DFT code: both charges' relaxations, the points of both curves, and the searches for lower electronic states (156 atoms): 209 s on one H100.", "DD-r²SCAN relaxation of the perfect supercell, and band edges in the primitive cell, in our DFT code (156 atoms): 14 s on one H200.", "HISS in our DFT code: both charges' relaxations, the points of both curves, and the searches for lower electronic states (156 atoms): 235 s on one H100.", "HISS relaxation of the perfect supercell, and band edges in the primitive cell, in our DFT code (156 atoms): 27 s on one H200.", "r²SCAN in our DFT code: both charges' relaxations, the points of both curves, and the searches for lower electronic states (156 atoms): 888 s on 32 vCPUs (AMD EPYC 9755).", "r²SCAN relaxation of the perfect supercell, and band edges in the primitive cell, in our DFT code (156 atoms): 72 s on 32 vCPUs (Intel Xeon)."]}